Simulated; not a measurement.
{"formula": "Y2Pt4Al3", "space_group": "Cmce", "property": "orbital make-up of the electronic states", "method": {"name": "r²SCAN, with Löwdin's projections of the states", "program": "our DFT code", "known_error": "In our tests on 61 crystals, our DFT code and VASP agreed within 0.05 eV on a centre and 1 point on a share nine times in ten, but another choice of orbitals often changes a share by 10 to 60% of itself, and typically moves a centre by 0.1 eV, or by 0.3 for an early metal's d and 0.7 for a metal's p."}, "notes": ["Our DFT code projects the states on free atoms' orbitals, made orthogonal by Löwdin's method, and our own script averages over energy, so counts and shares are approximate.", "A shell's centre is the mean energy of the middle 80% of its filled states, over all its element's atoms, and its marks are the means around their 10% and 90% points. Its count includes its share of the bonds, so a formally empty shell has one too.", "Energies are from the Fermi level, and states are counted down to −12 eV, or −17 for Y 4d and Al 3p. A shell may have gaps between its marks, so its centre is a mean and needn't be a level. Weight in a distant band can pull a mark far out, and the centre too.", "Densities of states are of both spins, and are converged to about 5%, except beside narrow peaks and in dips. Those at the Fermi level are averaged over about 0.1 eV, so beside a steep edge they take in its tail.", "The rest of the states lies in shells that aren't named, such as most elements' outer s, or in no orbital, as between the atoms. Most metals' empty p shells aren't projected on, so their neighbours' counts and shares take in part of that weight.", "The d shell of Y is wide enough to take in part of the neighbours' states, so its weight in the filled states and at the Fermi level can be too high.", "These states are calculated without spin–orbit coupling, which would split Pt 5d."], "structure": {"cell": {"a": 5.558, "b": 15.22, "c": 7.552}, "sites": [["Y", "8f", 0, 0.1061, 0.4083], ["Pt", "8e", 0.25, 0.4393, 0.25], ["Pt", "8f", 0, 0.1832, 0.0266], ["Al", "4a", 0, 0, 0], ["Al", "8e", 0.25, 0.2716, 0.25]], "relaxed_in": "r²SCAN", "starting_structure": "a calculated one from the Alexandria database"}, "values": {"filled_shells": {"Y 4d": {"electrons_per_atom": 2.0, "centre_eV": -3.04, "lower_mark_eV": -6.4, "upper_mark_eV": -0.3}, "Pt 5d": {"electrons_per_atom": 9.0, "centre_eV": -3.9, "lower_mark_eV": -5.5, "upper_mark_eV": -2.3}, "Al 3p": {"electrons_per_atom": 2.2, "centre_eV": -3.82, "lower_mark_eV": -7.2, "upper_mark_eV": -0.6}}, "states_at_the_fermi_level_per_eV_per_atom": 0.48, "mean_states_per_eV_per_atom_in_ranges_from_the_fermi_level": {"−1.5 to 0 eV": 0.39, "−0.3 to 0 eV": 0.43, "0 to 0.3 eV": 0.49, "0 to 1.5 eV": 0.41}, "shares_at_the_fermi_level_percent": {"Y 4d": 35, "Al 3p": 27, "Pt 5d": 17, "the rest": 21}, "states_at_the_fermi_level_per_eV_per_atom_of_its_element": {"Y 4d": 0.74, "Pt 5d": 0.19, "Al 3p": 0.38}}, "ground_state": {"method": "r²SCAN", "program": "our DFT code", "energy_above_hull_meV_per_atom": 0, "magnetic_order": "none"}, "notes_on_the_results": {"notes": ["Within 1.5 eV of the Fermi level the density of states, per eV and atom and averaged over about 0.1 eV, is highest (0.53) at the upper end of that range. Within 1.5 eV of the Fermi level it is lowest (0.26) at +0.95 eV."]}, "run_times": {"this_property": ["Our DFT code, r²SCAN single point with density of states (18 atoms, 245 k-points, 1,521-point k-mesh for the density of states): 56 s on 16 vCPUs (AMD EPYC)."]}}